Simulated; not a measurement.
{"property": "binding of a point defect to a dislocation", "host": "BAs", "host_structure": "zinc-blende", "dislocation": "30° Shockley partial", "burgers_vector": "1/6⟨112⟩, 1.95 Å long", "line": "⟨110⟩", "glide_plane": "{111}", "core": "B core", "form": "glide set, with its core atoms paired along the line", "defect": "As in place of B", "series": ["Substitutes for B, and its vacancy, at the 30° Shockley partial (B core) in BAs, by defect", "As in place of B at the dislocations of BAs, by dislocation"], "definition": "The defect's energy in the perfect crystal less that at its best place found at the core, each over the same cell without it, so that a positive value means attraction. The defect is defined by the atoms added and removed, and may take any shape. The main value has the Fermi level at the middle of each method's own gap, and on each side the charge that HSE06 makes stable there, among those found. The cores' own bands keep their filling.", "cell": "A periodic cell of 576 atoms, 13.5 Å long along the line, has two straight dislocations of opposite sign, joined by a ribbon of intrinsic stacking fault. Each lies 16 Å from the nearest other, and the cell was strained to cancel its mean stress, except along the line. The two cores are chemically unlike, and can carry opposite charges, which shifts each one's electrostatic potential. One dislocation takes the defect.", "method": "Plane-wave PAW DFT in our DFT code, at 0 K, with no vibrations or spin–orbit coupling. Every run has a cutoff of 330 eV (the middle of its fade, and below the program's default for many elements), with our DFT code's larger frozen core for As, and Gaussian smearing of 0.01 eV. r²SCAN relaxed the structures, at its own lattice. The values in HSE06 and a dielectric-dependent r²SCAN hybrid (10.7% exact exchange, which is 1/ε∞ in r²SCAN) are single points on those. Each supercell's energy follows our DFT code's search for lower electronic states, magnetic ones included. The reference is a perfect supercell of 576 atoms with the same length along the line. Forces are under 0.02 eV/Å, at the k-point (¼, ¼, ¼). Charged cells have Kumagai and Oba's correction, with r²SCAN's static permittivity (a mean of 9.4), and the two cells are aligned by the potential at the atoms farthest from the cores. A charge counts only where our own test finds its carriers bound to the defect, and not spread through the cell or along a core. A carrier that only a hybrid's own relaxation would trap is missed.", "search": "At the core the learned potential PET-MAD made 62 relaxations, from unlike sites and from random leaps. At each charge of the main search another learned potential relaxed 39 starts. DFT relaxed 19 structures: the lowest of those and some sites picked for their strain or bonding, and at other charges its own lowest and some with a bond opened. The perfect crystal was searched likewise, with 9 in DFT.", "known_errors": "This kind of calculation missed its small check against measurements. In Si, r²SCAN binds neutral O 44% and neutral B 90% more strongly than measured, and neutral Au 53% more weakly, though measurements average over sites. A weaker check of sites, mostly against images of nitride alloys, passed with 9 of 10: in eight cases in GaN, AlN and diamond (four from one experiment) r²SCAN puts the solute on the observed side of the core, as its size alone would, and in GaN it picks the dislocation that gathers more Al, but not the one that gathers more Mg. Binding energies in other hosts, and the charge levels, are unchecked. In 15 repeats, a cell with 1.8 times the atoms changed r²SCAN's binding by 0.025 eV (3%) on average, and by up to 0.08 eV (20%) for a charged dopant in GaAs. In 5, a longer line changed it by 0.016 eV (1%) on average. In 29 random cases, two searches from different seeds, one twice as wide and neither with exchanges of atoms, gave main values within 0.05 eV in 25. For a vacancy and an interstitial in SiC they differed by 0.6 and 0.7 eV (19 and 66%). In 6 cases the energy at some charge differed by over 0.1 eV, so the other charges and the levels are less sure. On 67 bindings in 14 semiconductors, r²SCAN in VASP differed by 0.024 eV (2%) on average, and at most by 0.18 eV (43%), for Cu in InP. That leaves out five in which VASP ended in another spin state, and those in which it gave no value. In 58 tests of r²SCAN, PBEsol and RPBE on small cells, these settings gave forces within 0.5% of those at 600 eV with the default cores.", "doubts": ["A charged defect's binding here includes the electrostatic potential of a charged line, which depends on the distance to the other core, and in a real crystal on its screening.", "Some of these results are doubtful; see the notes after them."], "charge": {"at_the_core": 2, "in_the_perfect_crystal": 1}, "binding_energy_eV": {"r²SCAN": 1.4, "HSE06": 1.58, "dielectric-dependent r²SCAN hybrid": 1.51}, "agreement": "All find attraction. They span 0.18 eV, or 12% of their mean size.", "by_charge": {"+2": {"r²SCAN at the core": "1 B + 3 As at 2.13–2.41 Å, 0.0 μB", "r²SCAN in the perfect crystal": "4 As at 2.35–2.36 Å, 0.0 μB", "binding_eV": {"r²SCAN": 1.63, "HSE06": 1.66}}, "+1": {"r²SCAN at the core": "1 B + 3 As at 2.09–2.51 Å, 1.0 μB", "r²SCAN in the perfect crystal": "4 As at 2.39–2.40 Å, 1.0 μB", "binding_eV": {"r²SCAN": 1.49, "HSE06": 1.55}}, "0": {"r²SCAN at the core": "4 As at 2.38–2.49 Å, 0.0 μB", "r²SCAN in the perfect crystal": "4 As at 2.42–2.44 Å, 0.0 μB", "binding_eV": {"r²SCAN": 1.6, "HSE06": 1.69}}, "−2": {"r²SCAN at the core": "changes the other dislocation's bonds, probably by passing carriers to it", "r²SCAN in the perfect crystal": "leaves electrons in a band"}}, "charge_levels": {"about": "Transitions between the charges that count, in eV above the perfect crystal's valence edge, so with no shallow, hydrogen-like ones. HSE06 has only the charges that r²SCAN makes stable, or nearly so, in or near its gap, at the core or in the crystal. The core's are given only within the window in which the clean core stays neutral, as judged by the clean array's bands and by opening a bond to trap two carriers.", "r²SCAN": {"crystal's_gap": 1.4, "in_the_perfect_crystal": {"+2/+1": 0.47, "+1/0": 0.93}, "window": [0.11, 0.7], "at_the_core": {"+2/+1": 0.6}, "binding_eV_with_the_Fermi_level_at_the_window's_ends": [1.63, 1.49]}, "HSE06": {"crystal's_gap": 1.84, "in_the_perfect_crystal": {"+2/+1": 0.83, "+1/0": 1.29}, "window": [0.12, 1.16], "at_the_core": {"+2/+1": 0.94}, "binding_eV_with_the_Fermi_level_at_the_window's_ends": [1.66, 1.56]}}, "structures_in_r²SCAN": {"about": "Of the main states. Atoms are given in Å from the guest, with z along the line, and at the core y normal to {111}. The crystal's nearest neighbours are 2.07 Å apart. A Löwdin charge depends on its basis, and suits only a comparison of the two places.", "clean_core": {"period_ang": 6.77, "in_6.77_ang_of_line": {"rings_of_3_4_5_or_7_atoms": {"5": 3}, "atoms_without_their_four_usual_neighbours": {"B bonded to 3 As and 1 B": 2}}, "shortest_and_longest_bonds_ang": {"B–As": [2.0, 2.19], "B–B": [1.82, 1.82]}, "least_and_greatest_bond_angle_deg": [87, 130]}, "at_the_core": {"ang_from_the_core's_middle": 0.4, "side": "the extra half-plane's (compressed)", "clean_site's_Voronoi_volume_percent_over_the_crystal's": -8.0, "clean_site's_neighbours": {"As": 3, "B": 1}, "electron's_potential_energy_at_the_clean_site_over_the_far_atoms'_eV": 0.84, "nearest_atoms": "1 B + 3 As at 2.13–2.41 Å", "ang_off_its_site": 0.05, "host_atoms_that_moved_over_0.3_bonds": 0, "Lowdin_charge_e": 0.34, "moment_added_to_the_cell_muB": 0.0, "charge_correction_eV": 0.35, "atoms": ["As 0.00 0.00 0.00", "B -0.05 0.05 -2.12", "As 2.04 -0.95 0.44", "As -0.01 2.23 0.78", "As -1.94 -0.91 1.09", "B -2.89 -0.15 -0.64", "As -1.86 -0.83 -2.30", "B -1.03 2.79 -0.89", "B 2.85 -0.16 -1.27", "As -0.03 2.05 -2.56", "B 1.55 -2.98 0.14", "B 1.95 2.71 0.65", "As 1.68 -0.83 -2.89", "B 2.70 -0.12 2.24", "As -2.91 1.95 -0.72", "As -0.52 -3.55 -0.20", "B -1.59 -2.93 1.41", "As 2.87 1.95 -1.08"]}, "in_the_perfect_crystal": {"nearest_atoms": "4 As at 2.39–2.40 Å", "ang_off_its_site": 0.01, "host_atoms_that_moved_over_0.3_bonds": 0, "Lowdin_charge_e": 0.11, "moment_added_to_the_cell_muB": 1.0, "guest's_Hirshfeld_moment_muB": 0.08, "charge_correction_eV": 0.09, "atoms": ["As 0.00 0.00 0.00", "As 1.14 -0.80 1.94", "As 1.14 -0.80 -1.94", "As 0.01 2.40 0.00", "As -2.26 -0.81 0.00", "B 0.00 0.00 -3.44", "B 0.00 0.00 3.44", "B -2.98 0.00 -1.73", "B -0.99 2.81 -1.73", "B -2.98 0.00 1.73", "B -0.99 2.81 1.73", "B -1.98 -2.83 0.00", "B 2.01 2.81 0.00", "B 1.00 -2.83 -1.72", "B 1.00 -2.83 1.72", "B 3.00 0.00 -1.72", "B 3.00 0.00 1.72"]}}, "notes_on_the_results": {"doubts": ["In r²SCAN the clean cell would itself take up charge at that Fermi level, so the neutral line isn't the true reference there."]}, "run_times": ["r²SCAN relaxation of the host alone in the dipole's cell, with a search for lower electronic states, in our DFT code (576 atoms): 33 s on one H100.", "a search of a defect's sites and shapes, with the learned potential PET-MAD, 2 runs (576 atoms): 192 to 383 s each on 16 vCPUs (AMD EPYC, Intel Xeon).", "r²SCAN relaxation of the defect in the dipole's cell, with a search for lower electronic states, in our DFT code, 19 runs (576 atoms): 20 to 138 s each on one H100.", "relaxations with a learned potential, and not DFT, 8 runs (576 atoms): 3 to 10 s each on one shared H100.", "HSE06 single point of the defect in the dipole's cell, with a search for lower electronic states, in our DFT code, 3 runs (576 atoms): 35 to 39 s each on one H100.", "HSE06 single point of the host alone in the dipole's cell, with a search for lower electronic states, in our DFT code (576 atoms): 39 s on one H100.", "r²SCAN relaxation of carriers that the clean core traps, in the dipole's cell, with a search for lower electronic states, in our DFT code, 2 runs (576 atoms): 32 to 42 s each on one H100.", "dielectric-dependent r²SCAN hybrid single point of the defect in the dipole's cell, with a search for lower electronic states, in our DFT code (576 atoms): 47 s on one H100.", "dielectric-dependent r²SCAN hybrid single point of the host alone in the dipole's cell, with a search for lower electronic states, in our DFT code (576 atoms): 48 s on one H100.", "r²SCAN relaxation of the host alone in the perfect supercell, with a search for lower electronic states, in our DFT code (576 atoms): 20 s on one H100.", "r²SCAN relaxation of the defect in the perfect supercell, with a search for lower electronic states, in our DFT code, 9 runs (576 atoms): 19 to 44 s each on one H100.", "HSE06 single point of the defect in the perfect supercell, with a search for lower electronic states, in our DFT code, 3 runs (576 atoms): 36 to 40 s each on one H100.", "HSE06 single point of the host alone in the perfect supercell, with a search for lower electronic states, in our DFT code (576 atoms): 38 s on one H100.", "dielectric-dependent r²SCAN hybrid single point of the defect in the perfect supercell, with a search for lower electronic states, in our DFT code (576 atoms): 45 s on one H100.", "dielectric-dependent r²SCAN hybrid single point of the host alone in the perfect supercell, with a search for lower electronic states, in our DFT code (576 atoms): 47 s on one H100."]}